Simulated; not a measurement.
{"formula": "Mn2Se3", "space_group": "P-3m1", "property": "relaxed structure and formation energy", "method": {"name": "r²SCAN+rVV10", "program": "dft", "known_error": "On layered crystals in our tests, it missed measured formation enthalpies by 0.08 eV per atom and volumes by 1.9% on average. Its competing phases and elements may have used any of our builds. Put on one zero, their energies agreed within 0.13 meV per atom in nine of ten, but about one magnetic run in fifty ended in another state."}, "notes": ["A learned potential took the relaxation's first steps, and DFT finished it. No distortion of lower symmetry was looked for, except any that an order of spins or orbitals brings, so the crystal may be unstable against one.", "The hull is built from a list of measured and predicted phases of these elements, in the same method. Most of those were relaxed by a learned potential and then loosely by DFT, which in a few left the potential's cell as it was.", "In our tests the cohesive energies of 22 transition metals missed by 0.4 eV per atom on average, and a compound carries its elements' errors in proportion.", "The states at the Fermi level are averaged over about 0.1 eV.", "A label such as Se1 counts that element's sites, in the structure's order.", "The formation energy is relative to antiferromagnetic δ-Mn (lower in r²SCAN+rVV10 than its usual form) and trigonal Se.", "Without a U, r²SCAN+rVV10 can turn an insulating sulfide or selenide with moments into a metal, as r²SCAN did GaV₄S₈ in our tests, though most such metals had no gap in HSE06 either.", "r²SCAN+rVV10 can give a metal moments that are too large, or that the real one lacks, and can choose the wrong order.", "r²SCAN's large moments on Mn made several metals' volumes over 5% too large in our tests."], "caution": "Some of these results are doubtful; see the notes after them.", "structure": {"cell": {"a": 3.659, "c": 9.058}, "sites": [["Mn", "2d", "1/3", "2/3", 0.183], ["Se", "1a", 0, 0, 0], ["Se", "2d", "1/3", "2/3", 0.671]], "relaxed_in": "r²SCAN+rVV10", "before_relaxation": {"source": "a calculated one from the Alexandria database", "space_group": "P-3m1", "cell": {"a": 3.661, "c": 9.428}, "sites": [["Mn", "2d", "1/3", "2/3", 0.1754], ["Se", "1a", 0, 0, 0], ["Se", "2d", "1/3", "2/3", 0.6838]]}}, "values": {"formation_energy_eV_per_atom": -0.747, "energy_above_hull_meV_per_atom": 36, "cohesive_energy_eV_per_atom": 3.75, "band_gap_eV": 0.0, "states_at_fermi_level_per_eV_per_atom": 0.22, "unenhanced_sommerfeld_coefficient_mJ_per_K2_per_mol_of_atoms": 0.51, "density_g_per_cm3": 5.48, "volume_Å3_per_atom": 21.01, "magnetic_order": "ferromagnetic", "kind_of_order_is_decided_in_this_method": true, "net_moment_μB_per_formula_unit": 8.0, "dimensions_of_bonding": 2, "is_polar": false, "nearest_neighbours_Å": {"Mn–Se": 2.49}, "neighbours": {"Mn": "6 Se (3 at 2.49 and 3 at 2.69 Å) [MnSe₆ octahedron, angles 86 to 94°]", "Se1": "6 Mn at 2.69 Å", "Se2": "3 Mn at 2.49 Å"}, "shortest_distances_of_other_pairs_Å": {"Mn–Mn": 3.66}, "lowest_mixture_of_other_formulas": [{"formula": "MnSe2", "space_group": "P-3m1", "share_of_atoms": 0.6, "formation_energy_eV_per_atom": -0.685, "structure_is_by_analogy": true}, {"formula": "MnSe", "space_group": "P6_3/mmc", "share_of_atoms": 0.4, "formation_energy_eV_per_atom": -0.93, "structure_is_from": "the Materials Project"}], "energy_above_that_mixture_meV_per_atom": 36}, "notes_on_the_results": {"notes": ["Through its 6 Se, Mn shares edges with 9 Mn, and corners with 3 Mn (Mn–Se–Mn 180°).", "The strongest bonds, judged by their lengths, form layers, and the shortest contact between those is Se–Se at 3.75 Å.", "Another structure of this formula, one from Alexandria in space group C2/m, lies 30 meV per atom below the crystal. That structure has a formation energy of −0.777 eV per atom and 21.0 Å³ per atom, and is listed with 10 atoms in its primitive cell. On its own mesh of k-points, that structure's gap is zero in r²SCAN+rVV10 (a full calculation may find another magnetic order, and a gap that differs by about 1 eV).", "The MnSe₂ in the mixture lies 50 meV per atom below a measured form, which is in space group Pa-3 (COD 1010097).", "The Mn ions lie on a symmetry axis and, by a rough count from the net moment, may have their d level partly filled, and no run started from a Jahn–Teller distortion that alternates from ion to ion. So r²SCAN+rVV10 could have missed a gap that needs such a distortion, or an order of the orbitals or charges.", "Its electrons could fill whole bands, but these overlap the next by at least 1.78 eV."]}, "run_times": {"relaxation_and_ground_state": ["The learned potential PET-OMat, first guess at the structure, which DFT may not use (5 atoms): 12 s on 4 vCPUs (AMD EPYC).", "r²SCAN+rVV10 single point, 4 runs (5 atoms, spin-polarised): from 8 s (144 k-points) to 20 s (540 k-points, light settings) on 4 vCPUs (Intel Xeon), summing to 63 s.", "r²SCAN+rVV10 single point, 8 runs (spin-polarised, light settings): from 7 s (10 atoms, 288 k-points) to 34 s (20 atoms, 144 k-points) on 16 vCPUs (Intel Xeon), summing to 2.2 min.", "r²SCAN+rVV10 relaxation, 5 runs (spin-polarised): from 7 s (5 atoms, 900 k-points, 5 steps) to 72 s (20 atoms, 216 k-points, 2 steps) on 16 vCPUs, summing to 3.2 min.", "r²SCAN+rVV10 single point with band energies, 2 runs (5 atoms, 900 k-points, spin-polarised): 11 s (bands at 16 k-points) and 17 s (bands at 202 k-points) on 16 vCPUs.", "r²SCAN+rVV10 single point with band energies (5 atoms, 900 k-points, bands at 8 k-points, spin-polarised): 30 s on 4 vCPUs (Intel Xeon).", "Together these used 1.7 vCPU-hours."]}}